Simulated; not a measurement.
{"formula": "BaAl2O4", "space_group": "P6_3", "property": "point defect", "of": {"defect": "N on O's site", "site": ["O", "6c", 0.1818, 0.6846, 0.7439]}, "method": {"name": "HSE06 supercell at one k-point, with the atoms held where r²SCAN left them after a search in PBEsol, and corrected for its size", "program": "VASP 6.6.1, with our DFT code for the band gap and the permittivities, and pydefect 0.10.1 for the correction", "known_error": "Only two deep acceptors' levels were checked, which were 0.06 and 0.13 eV deeper than measured."}, "notes": ["The remaining notes are on the crystal's structure and ground state.", "The gap in r²SCAN is typically 20 to 30% too narrow, by our tests."], "caution": "Some of these results are doubtful; see the notes after them.", "values": {"stable_charges": null, "transition_levels": null}, "structure": {"cell": {"a": 10.458, "c": 8.789}, "sites": [["Ba", "2a", 0, 0, 0], ["Ba", "6c", 0.0077, 0.5009, 0.0121], ["Al", "2b", "1/3", "2/3", 0.2018], ["Al", "2b", "1/3", "2/3", 0.8009], ["Al", "6c", 0.1539, 0.3281, 0.7048], ["Al", "6c", 0.1552, 0.3311, 0.3181], ["O", "2b", "1/3", "2/3", 1.0013], ["O", "6c", -0.0031, 0.8197, 0.7342], ["O", "6c", -0.0004, 0.3136, 0.8006], ["O", "6c", 0.1112, 0.3212, 0.5114], ["O", "6c", 0.1818, 0.6846, 0.7439], ["O", "6c", 0.1792, 0.5009, 0.2565]], "relaxed_in": "r²SCAN", "starting_structure": "a measured one from the Crystallography Open Database"}, "ground_state": {"method": "r²SCAN", "program": "our DFT code", "energy_above_hull_meV_per_atom": 0, "magnetic_order": "none"}, "notes_on_the_results": {"notes": ["Charges from +3 to −1 were calculated, in a supercell of 112 atoms whose images lie 10.5 Å apart. There, at one mean-value k-point, away from Γ, VASP relaxed 16 defect structures with PBEsol, and then, with r²SCAN, the best at each charge that the defect held. A relaxation stops, often at its first step in the second functional, once it is predicted to gain under 4 meV more in the first or 8 meV in the second, and that gain is counted. One that runs out of steps may have up to 50 meV left. The size correction (after Kumagai and Oba) uses a static permittivity of 10.6 to 10.8 by axis. Of three sites it is on the one that is lowest at a charge of −1, by 0.10 and 0.23 eV in PBEsol. Its other charges were started only there, and on another site its levels may differ. Of the six sites that O has, only three were calculated.", "VASP then ran HSE06 on five of the defect's structures and on the perfect cell, with the atoms held. Those are the states that were stable in r²SCAN or might become so, and the hybrid hasn't tested any other charge. The valence-band top is the perfect cell's highest level, moved by r²SCAN's step from its k-point to the true top, and the gap of 5.8 eV is HSE06's by our DFT code.", "Its levels in HSE06 aren't settled, since not every run finished soundly.", "Counting from the valence-band top, the study from r²SCAN's energies, in the same gap, has (+3/+2) at 0.00 eV; (+2/0) at 1.07 eV; (0/−1) at 2.92 eV.", "These further numbers aren't settled. By HSE06's own states, at +2, +1, 0 and −1, (+2/+1) lies 1.16 eV above the valence-band top, (+1/0) lies 1.17 eV above the valence-band top and (0/−1) lies 2.87 eV above the valence-band top."]}, "run_times": {"this_property": ["Our DFT code, r²SCAN single point (56 atoms, 3×3×3 k-mesh): 14 s on 16 vCPUs (AMD EPYC).", "Our DFT code, HSE06 single point with band energies (56 atoms, 12 k-points, bands at 1 k-point): 3.6 min on 32 vCPUs (AMD EPYC).", "Our DFT code, r²SCAN single point with band energies (56 atoms, 36 k-points, bands at 4 k-points): 24 s on 16 vCPUs (AMD EPYC).", "Our DFT code, r²SCAN DFPT Γ-point phonons, permittivity and Born charges with their ground state (56 atoms, 3×3×3 k-mesh, further k-points of its own for the field's response): 6.1 min on 16 vCPUs (AMD EPYC).", "pydefect, finite-size charge corrections, 20 runs: 2 to 5 s each on 4 vCPUs, summing to 58 s.", "Its runs, timed or not, include those on the perfect crystal, and the semilocal search for the defect's structures."]}}